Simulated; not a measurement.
{"material": "amorphous In₅₀Zn₅₀ oxide", "family": "amorphous oxide semiconductors", "design": {"base": "Zn", "second": "In", "second_percent": 50, "third": null, "third_percent": 0, "fourth": null, "fourth_percent": 0}, "nominal_atomic_percent": {"In": 22.22, "O": 55.56, "Zn": 22.22}, "method": "One cell of this glass, which learned potentials quenched from the melt and DFT then relaxed. One cell's values scatter about the glass's. Springs kept the hot anions from pairing. So fast a quench leaves more disorder than a real glass has, and the composition may really crystallise or unmix. VASP then calculated the cells in r²SCAN+rVV10 at one k-point, without spin. A learned potential proposes how the ions follow a strain or a field, and directions in which it slides are pinned. That can leave one cell's modulus a fifth too high. The moduli are Voigt's averages, an upper bound. Neighbours are counted within 1.32 times the cation's usual distance to its three nearest anions, and their means are over the cations. The mean bond length averages each kind of bond's median. The formation energy is from the elements' crystals and molecules, with no correction. The electrons' responses are plain r²SCAN's. The spectrum is of independent electrons on a finer mesh, with the empty bands raised by HSE06's shift. Tauc's line is fitted where α is 30,000 to 200,000 per cm, and no gap is given where it ends well below the cells' lowest transitions. The index is at 633 nm, from ε∞ in a finite field, with that spectrum's dispersion.", "check_against_measurements": {"summary": "Against measurements on dense films and bulk glasses of oxides and oxynitrides, this method's mean error, and its root-mean-square error in a change, were: density 1% low and 5% (45 cases); Young's modulus 18% low and 21% (29 cases); index 1% high and 3% (34 cases); dielectric constant κ 3% low and 37% (76 cases); Tauc gap 13% low and 23% (31 cases, and 1 with no value). Over amorphous materials of all sorts, they were 1% high and 2% for 50 bond lengths, and 1% high and 13% for 53 coordination numbers. No formation energy or thermal conductivity was compared.", "properties": {"density": {"bar": "met", "least_change_taken_as_resolved": "12%"}, "Young's modulus": {"bar": "missed, with an error in a change of 21% (23% among films), against a bar of 11% and 64% for predicting no change", "least_change_taken_as_resolved": "26%"}, "refractive index": {"bar": "missed, with an error in a change of 4.1% among films, against a bar of 3.5% and 19% for predicting no change", "least_change_taken_as_resolved": "7%"}, "dielectric constant κ": {"bar": "missed, with an error in a change of 37% (45% among films), against a bar of 15% and 90% for predicting no change", "least_change_taken_as_resolved": "57%"}, "mean bond length": {"bar": "missed, with an error in a change of 2.7% among films, against a bar of 2% and 22% for predicting no change", "least_change_taken_as_resolved": "4%"}, "mean coordination number": {"bar": "missed, with an error in a change of 13% (15% among films), against a bar of 10% and 69% for predicting no change", "least_change_taken_as_resolved": "17%"}}}, "atoms_in_the_cell": {"In": 22, "O": 55, "Zn": 22}, "density_g_per_cm3": 6.399, "youngs_modulus_gpa": 90.277, "mean_coordination": 4.909, "mean_bond_length_angstrom": 2.087, "formation_energy_ev_per_atom": -1.673, "static_dielectric_constant": 13.818, "bulk_modulus_gpa": 101.379, "shear_modulus_gpa": 33.397, "hse06_gap_between_levels_at_gamma_ev": 2.09, "failures": [], "structure_from_the_learned_potential": {"cubic_cell_side_angstrom": 10.817, "positions_angstrom": {"In": [[10.233, 6.477, 7.231], [7.534, 8.007, 9.083], [6.207, 5.172, 10.551], [1.759, 3.564, 3.782], [6.755, 2.026, 5.623], [1.037, 1.009, 5.375], [10.768, 5.523, 10.269], [9.819, 5.276, 2.227], [0.459, 0.897, 1.27], [8.29, 10.616, 0.382], [3.671, 0.291, 3.516], [4.512, 8.245, 9.157], [3.303, 2.526, 0.381], [3.497, 3.025, 6.355], [2.94, 5.849, 1.666], [2.45, 0.237, 8.983], [0.816, 3.049, 7.887], [6.685, 10.089, 3.7], [5.873, 2.18, 8.934], [6.791, 5.01, 7.315], [3.481, 5.311, 9.281], [6.02, 7.777, 1.417]], "O": [[10.81, 7.276, 9.086], [8.131, 3.494, 6.484], [2.379, 7.759, 2.528], [7.64, 9.283, 1.955], [6.924, 1.29, 10.651], [8.059, 0.778, 4.307], [10.392, 6.953, 1.025], [8.064, 6.406, 2.827], [6.64, 3.916, 1.387], [9.001, 3.758, 3.496], [2.487, 4.344, 7.7], [6.659, 0.909, 7.434], [4.615, 3.722, 10.102], [5.311, 0.295, 4.977], [4.895, 6.329, 2.786], [5.394, 3.265, 7.038], [2.919, 1.98, 4.6], [10.282, 10.732, 6.155], [0.458, 1.778, 3.268], [10.301, 9.821, 1.002], [0.965, 5.377, 3.114], [9.739, 5.948, 5.277], [7.372, 6.882, 0.028], [4.384, 6.633, 0.176], [0.523, 3.145, 5.686], [4.547, 1.27, 1.792], [4.224, 1.079, 9.747], [1.952, 5.081, 10.739], [3.589, 9.826, 7.6], [8.797, 9.64, 9.382], [10.348, 4.647, 8.332], [10.097, 1.815, 8.584], [4.914, 9.309, 2.738], [3.216, 4.751, 5.063], [0.696, 9.92, 8.752], [2.09, 10.551, 2.084], [2.837, 9.143, 10.121], [7.297, 3.789, 9.238], [9.608, 4.167, 0.488], [3.27, 3.757, 2.149], [10.272, 8.519, 3.792], [8.203, 6.651, 7.667], [7.519, 8.701, 5.066], [2.171, 1.54, 7.273], [1.182, 7.332, 6.156], [6.062, 8.727, 7.765], [6.423, 6.008, 5.484], [5.818, 9.2, 10.596], [9.205, 1.46, 1.324], [5.969, 3.437, 4.126], [3.021, 7.048, 8.189], [2.154, 10.081, 4.738], [4.026, 7.65, 5.552], [1.582, 1.657, 10.51], [5.51, 6.021, 8.653]], "Zn": [[9.2, 9.709, 5.071], [8.116, 2.896, 0.461], [5.319, 10.455, 6.991], [2.727, 8.994, 1.108], [3.976, 7.85, 3.688], [5.3, 0.155, 0.323], [9.31, 8.194, 2.056], [9.902, 10.804, 8.05], [5.902, 7.775, 6.129], [8.093, 6.846, 4.718], [1.639, 8.248, 8.629], [7.249, 4.615, 3.13], [10.501, 8.828, 10.219], [0.478, 6.845, 4.372], [5.207, 2.982, 2.415], [2.774, 6.132, 6.393], [9.617, 3.969, 5.336], [8.855, 3.172, 8.332], [4.984, 5.209, 4.422], [1.102, 9.292, 3.244], [2.628, 8.905, 6.189], [9.259, 1.857, 3.249]]}}, "structure_relaxed_by_dft": {"cubic_cell_side_angstrom": 10.793, "positions_angstrom": {"In": [[10.216, 6.462, 7.198], [7.52, 7.981, 9.06], [6.191, 5.15, 10.529], [1.746, 3.552, 3.774], [6.747, 2.02, 5.612], [1.025, 1.003, 5.376], [10.734, 5.511, 10.234], [9.792, 5.281, 2.223], [0.458, 0.909, 1.259], [8.269, 10.596, 0.38], [3.647, 0.299, 3.515], [4.504, 8.236, 9.122], [3.298, 2.51, 0.382], [3.489, 3.01, 6.342], [2.915, 5.837, 1.67], [2.449, 0.219, 8.969], [0.829, 3.022, 7.916], [6.643, 10.074, 3.673], [5.858, 2.166, 8.911], [6.783, 4.999, 7.299], [3.472, 5.302, 9.271], [6.037, 7.727, 1.426]], "O": [[10.774, 7.257, 9.057], [8.115, 3.482, 6.464], [2.364, 7.745, 2.532], [7.608, 9.266, 1.948], [6.903, 1.286, 10.621], [8.025, 0.775, 4.282], [10.371, 6.946, 1.016], [8.019, 6.409, 2.799], [6.62, 3.907, 1.392], [8.981, 3.765, 3.482], [2.489, 4.32, 7.7], [6.661, 0.905, 7.414], [4.604, 3.704, 10.075], [5.289, 0.3, 4.963], [4.892, 6.315, 2.783], [5.386, 3.261, 7.027], [2.906, 1.974, 4.592], [10.228, 10.729, 6.149], [0.452, 1.778, 3.262], [10.273, 9.808, 1.01], [0.975, 5.366, 3.09], [9.723, 5.941, 5.24], [7.382, 6.846, 0.022], [4.375, 6.608, 0.184], [0.532, 3.138, 5.692], [4.546, 1.263, 1.795], [4.217, 1.063, 9.729], [1.936, 5.069, 10.717], [3.583, 9.797, 7.583], [8.777, 9.617, 9.363], [10.329, 4.632, 8.298], [10.072, 1.804, 8.603], [4.866, 9.287, 2.7], [3.195, 4.738, 5.053], [0.694, 9.893, 8.737], [2.099, 10.55, 2.059], [2.841, 9.114, 10.112], [7.28, 3.784, 9.216], [9.591, 4.16, 0.491], [3.261, 3.745, 2.147], [10.245, 8.51, 3.785], [8.192, 6.64, 7.631], [7.475, 8.688, 5.036], [2.171, 1.519, 7.263], [1.18, 7.32, 6.141], [6.059, 8.716, 7.744], [6.416, 5.984, 5.468], [5.817, 9.155, 10.578], [9.187, 1.464, 1.313], [5.955, 3.424, 4.132], [3.017, 7.025, 8.169], [2.13, 10.058, 4.721], [4.02, 7.63, 5.551], [1.569, 1.669, 10.459], [5.506, 6.021, 8.633]], "Zn": [[9.165, 9.703, 5.043], [8.096, 2.893, 0.451], [5.312, 10.428, 6.956], [2.85, 9.002, 1.14], [3.96, 7.826, 3.692], [5.289, 0.135, 0.33], [9.288, 8.19, 2.051], [9.859, 10.772, 8.05], [5.898, 7.754, 6.116], [8.075, 6.838, 4.696], [1.631, 8.216, 8.614], [7.222, 4.613, 3.136], [10.488, 8.8, 10.211], [0.497, 6.84, 4.347], [5.193, 2.979, 2.417], [2.766, 6.108, 6.389], [9.604, 3.958, 5.323], [8.837, 3.162, 8.31], [4.962, 5.199, 4.424], [1.093, 9.281, 3.201], [2.611, 8.886, 6.174], [9.225, 1.861, 3.234]]}}, "run_times": ["melt and quench on the learned potential PET-MAD-S 1.6 (with VASP's single points, to correct its pressure), 6 runs (99 atoms): 1,828 to 5,951 s each on 16 vCPUs (AMD EPYC, Intel Xeon).", "r²SCAN+rVV10 relaxation in VASP, 6 runs (99 atoms): 736 to 3,564 s each on 16 vCPUs (AMD EPYC, Intel Xeon).", "r²SCAN response to a field in VASP, 4 runs (99 atoms): 2,212 to 4,631 s each on 16 vCPUs (AMD EPYC, Intel Xeon).", "r²SCAN response to a field in VASP (again, by damped steps, as the Born charges had missed their sum rule) (99 atoms): 7,559 s on 16 vCPUs (AMD EPYC).", "r²SCAN+rVV10 force constants in VASP, 4 runs (99 atoms): 1,442 to 2,506 s each on 16 vCPUs (AMD EPYC, Intel Xeon).", "r²SCAN+rVV10 elastic constants in VASP, 5 runs (99 atoms): 2,364 to 4,669 s each on 16 vCPUs (AMD EPYC).", "HSE06 levels in VASP, 4 runs (99 atoms): 217 to 400 s each on 16 vCPUs (AMD EPYC, Intel Xeon).", "r²SCAN optical spectrum in VASP, 4 runs (99 atoms): 1,477 to 2,741 s each on 16 vCPUs (AMD EPYC, Intel Xeon).", "r²SCAN+rVV10 elastic constants in VASP, with no result: 3,139 s on 16 vCPUs (AMD EPYC)."]}